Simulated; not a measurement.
{"formula": "YScZr2N4", "space_group": "Imma", "property": "band gap", "method": {"name": "HSE06, without phonons or spin–orbit coupling", "program": "dft", "known_error": "In our tests HSE06 closed several narrow gaps, of up to 0.3 eV, and an optical one of 0.75 eV. A zero can also be false where the real crystal has a lower symmetry."}, "notes": ["The calculation keeps the crystal's symmetry, so it could miss a gap that needs orbitals or charges to order, or atoms to pair."], "structure": {"cell": {"a": 6.547, "b": 6.569, "c": 9.272}, "sites": [["Y", "4c", 0.25, 0.25, 0.25], ["Sc", "4a", 0, 0, 0], ["Zr", "4b", 0, 0, 0.5], ["Zr", "4d", 0.25, 0.25, 0.75], ["N", "8h", 0, 0.0123, 0.7493], ["N", "8i", 0.251, 0.25, 0.9941]], "relaxed_in": "r²SCAN", "starting_structure": "a calculated one from the Alexandria database"}, "values": {"band_gap_eV": 0.0}, "ground_state": {"method": "r²SCAN", "program": "dft", "energy_above_hull_meV_per_atom": 28, "band_gap_eV": 0.0, "magnetic_order": "none"}, "run_times": {"this_property": ["HSE06 single point with band energies (16 atoms, 4×4×4 k-mesh, bands at 8 k-points): 30 s on 16 vCPUs (AMD EPYC)."]}}